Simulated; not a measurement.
{"formula": "CaLaCuGe", "space_group": "F-43m", "property": "band gap", "method": {"name": "HSE06, without phonons or spin–orbit coupling", "program": "dft", "known_error": "In our tests HSE06 closed several narrow gaps, of up to 0.3 eV, and an optical one of 0.75 eV. A zero can also be false where the real crystal has a lower symmetry."}, "values": {"band_gap_eV": 0.0}, "structure": {"cell": {"a": 7.292}, "sites": [["Ca", "4a", 0, 0, 0], ["La", "4b", 0.5, 0.5, 0.5], ["Cu", "4c", 0.25, 0.25, 0.25], ["Ge", "4d", 0.75, 0.75, 0.75]], "relaxed_in": "r²SCAN", "starting_structure": "a calculated one from the Alexandria database"}, "ground_state": {"method": "r²SCAN", "program": "dft", "energy_above_hull_meV_per_atom": 117, "band_gap_eV": 0.0, "magnetic_order": "none"}, "notes_on_the_results": {"notes": ["The valence and conduction bands overlap, by at least 0.48 eV."]}, "run_times": {"this_property": ["HSE06 single point with band energies (4 atoms, 6×6×6 k-mesh, bands at 4 k-points): 17 s on 16 vCPUs (AMD EPYC)."]}}